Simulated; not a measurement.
{"formula": "TiGaAl4", "space_group": "Cmc2_1", "property": "relaxed structure and formation energy", "method": {"name": "r²SCAN", "program": "dft", "known_error": "On alloys and other crystals with few anions or none in our tests, it missed measured formation enthalpies by 0.05 eV per atom and volumes by 1.5% on average. Its competing phases and elements may have used any of our builds. Put on one zero, their energies agreed within 0.13 meV per atom in nine of ten, but about one magnetic run in fifty ended in another state."}, "notes": ["A learned potential took the relaxation's first steps, and DFT finished it. No distortion of lower symmetry was looked for, except any that an order of spins or orbitals brings, so the crystal may be unstable against one.", "The hull is built from a list of measured and predicted phases of these elements, in the same method. Most of those were relaxed by a learned potential and then loosely by DFT, which in a few left the potential's cell as it was.", "In our tests the cohesive energies of 22 transition metals missed by 0.4 eV per atom on average, and a compound carries its elements' errors in proportion.", "The states at the Fermi level are averaged over about 0.1 eV.", "A label such as Al1 counts that element's sites, in the structure's order.", "The formation energy is relative to ω-Ti (lower in r²SCAN than its usual form), α-Ga and fcc Al.", "Our list of phases has no other structure of this formula, so none was compared."], "structure": {"cell": {"a": 3.857, "b": 11.985, "c": 8.222}, "sites": [["Ti", "4a", 0, 0.1621, 0], ["Ga", "4a", 0, 0.3295, 0.2491], ["Al", "4a", 0, 0.0004, 0.2508], ["Al", "4a", 0, 0.1732, 0.4994], ["Al", "4a", 0, 0.3308, 0.7513], ["Al", "4a", 0, 0.4981, 0.9998]], "relaxed_in": "r²SCAN", "before_relaxation": {"source": "a calculated one from the Alexandria database", "space_group": "Cmc2_1", "cell": {"a": 3.871, "b": 12.16, "c": 8.284}, "sites": [["Ti", "4a", 0, 0.1611, 0], ["Ga", "4a", 0, 0.3291, 0.2492], ["Al", "4a", 0, 0.0009, 0.2512], ["Al", "4a", 0, 0.1753, 0.5007], ["Al", "4a", 0, 0.3311, 0.752], ["Al", "4a", 0, 0.4975, 0.9999]]}}, "values": {"formation_energy_eV_per_atom": -0.181, "energy_above_hull_meV_per_atom": 112, "cohesive_energy_eV_per_atom": 3.83, "band_gap_eV": 0.0, "states_at_fermi_level_per_eV_per_atom": 0.48, "unenhanced_sommerfeld_coefficient_mJ_per_K2_per_mol_of_atoms": 1.14, "density_g_per_cm3": 3.94, "volume_Å3_per_atom": 15.83, "magnetic_order": "none", "dimensions_of_bonding": 3, "is_polar": true, "nearest_neighbours_Å": {"Ga–Al": 2.72, "Ti–Al": 2.75, "Al–Al": 2.79}, "neighbours": {"Ti": "9 Al at 2.75 to 2.88 Å and 3 Ga (2 at 2.83 and 1 at 2.87 Å) [cuboctahedron]", "Ga": "9 Al at 2.72 to 2.92 Å and 3 Ti (2 at 2.83 and 1 at 2.87 Å) [cuboctahedron]", "Al1": "8 Al at 2.79 to 2.93 Å, 2 Ga at 2.81 Å and 2 Ti at 2.83 Å [cuboctahedron]", "Al2": "2 Ti at 2.76 Å, 3 Ga (1 at 2.78 and 2 at 2.82 Å) and 7 Al at 2.80 to 2.93 Å [cuboctahedron]", "Al3": "2 Ga at 2.72 Å, 7 Al at 2.79 to 2.91 Å and 3 Ti (2 at 2.83 and 1 at 2.88 Å) [cuboctahedron]", "Al4": "2 Ti at 2.75 Å, 8 Al at 2.81 to 2.91 Å and 2 Ga at 2.88 and 2.92 Å [cuboctahedron]"}, "shortest_distances_of_other_pairs_Å": {"Ti–Ti": 3.86, "Ga–Ga": 3.86}, "lowest_mixture_of_other_formulas": [{"formula": "TiAl3", "space_group": "I4/mmm", "share_of_atoms": 0.667, "formation_energy_eV_per_atom": -0.44}, {"formula": "Al", "share_of_atoms": 0.167}, {"formula": "Ga", "share_of_atoms": 0.167}], "energy_above_that_mixture_meV_per_atom": 112}, "notes_on_the_results": {"notes": ["No lower state came from starting with parallel or opposed spins."]}, "run_times": {"relaxation_and_ground_state": ["The learned potential PET-MAD, first guess at the structure, which DFT may not use (12 atoms): 11 s on 4 vCPUs (AMD EPYC).", "r²SCAN single point, 7 runs (12 atoms): from 15 s (162 k-points, light settings) to 36 s (450 k-points) on 4 vCPUs (Intel Xeon), summing to 2.7 min.", "r²SCAN single point, 5 runs (spin-polarised, light settings): from 10 s (12 atoms, 162 k-points) to 24 s (24 atoms, 120 k-points) on 16 vCPUs, summing to 81 s.", "r²SCAN relaxation, 2 runs (12 atoms, 5 steps): 14 s (240 k-points) and 21 s (450 k-points) on 16 vCPUs (Intel Xeon).", "r²SCAN single point with band energies (12 atoms, 240 k-points, bands at 217 k-points): 23 s on 16 vCPUs (Intel Xeon).", "Together these used 48 vCPU-minutes."]}}